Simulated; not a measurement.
{"formula": "DyOF", "space_group": "R-3m", "property": "relaxed structure and formation energy", "method": {"name": "r²SCAN", "program": "our DFT code", "known_error": "On compounds of trivalent lanthanides with 4f in the core in our tests, it missed measured volumes by 1.5% and five formation enthalpies by 0.1 eV per atom on average. Its competing phases and elements may have used one too. Put on one zero, their energies agreed within 0.13 meV per atom in nine of ten, but about one magnetic run in fifty ended in another state."}, "notes": ["A learned potential took the relaxation's first steps, and DFT finished it. No distortion of lower symmetry was looked for, except any that an order of spins or orbitals brings, so the crystal may be unstable against one.", "The hull is built from a list of measured and predicted phases of these elements, in the same method. Most of those were relaxed by a learned potential and then loosely by DFT, which in a few left the potential's cell as it was.", "Dy is calculated as trivalent, with its 4f electrons held in the core, so their moment and levels are left out. Its PAW file is pslibrary's, regenerated with an added f projector that was set by agreement with VASP.", "The gap in r²SCAN is usually too narrow, but the 4f levels that are left out, above all Pr's and Tb's, can really lie inside a wide gap, and make the real one narrower still."], "values": {"formation_energy_eV_per_atom": -4.253, "energy_above_hull_meV_per_atom": 0, "band_gap_eV": 5.54, "gap_is_direct": true, "least_direct_gap_eV": 5.54, "density_g_per_cm3": 8.4, "volume_Å3_per_atom": 13.01, "magnetic_order_without_4f_moments": "none", "dimensions_of_bonding": 3, "is_polar": false, "nearest_neighbours_Å": {"Dy–O": 2.26, "Dy–F": 2.41}, "neighbours": {"Dy": "4 O (3 at 2.26 and 1 at 2.27 Å) and 4 F (1 at 2.41 and 3 at 2.42 Å) [DyO₄F₄ cube]", "O": "4 Dy (3 at 2.26 and 1 at 2.27 Å)", "F": "4 Dy (1 at 2.41 and 3 at 2.42 Å)"}, "shortest_distances_of_other_pairs_Å": {"Dy–Dy": 3.57}, "lowest_mixture_of_other_formulas": [{"formula": "Dy3O2F5", "space_group": "Pnma", "share_of_atoms": 0.667, "formation_energy_eV_per_atom": -4.376, "structure_is_by_analogy": true}, {"formula": "Dy2O3", "space_group": "Ia-3", "share_of_atoms": 0.333, "formation_energy_eV_per_atom": -3.904, "structure_is_from": "the Materials Project"}], "energy_above_that_mixture_meV_per_atom": -34}, "measured": ["Measured on DyOF (phase not stated): density 8.18 g/cm³."], "structure": {"cell": {"a": 3.789, "c": 18.845}, "sites": [["Dy", "6c", 0, 0, 0.2417], ["O", "6c", 0, 0, 0.1213], ["F", "6c", 0, 0, 0.3696]], "relaxed_in": "r²SCAN", "before_relaxation": {"source": "a calculated one from the Materials Project", "space_group": "R-3m", "cell": {"a": 3.788, "c": 18.869}, "sites": [["Dy", "6c", 0, 0, 0.2415], ["O", "6c", 0, 0, 0.1214], ["F", "6c", 0, 0, 0.3696]]}}, "notes_on_the_results": {"notes": ["The formation energy is relative to hcp Dy (with weak ferromagnetic 5d moments in r²SCAN; another order or stacking of that metal may lie slightly lower), O₂ molecules and F₂ molecules.", "Another structure of this formula, one built by analogy with a form of TmOF, in space group P2_1/c, lies 8 meV per atom above the crystal.", "The relaxed crystal is itself among the listed phases, one from the Materials Project, and the Materials Project or the COD lists a sample in its space group.", "Formation energies here have false steps from one lanthanide to the next. In our tests against measurement, and relative to La₂O₃, the sesquioxides in plain r²SCAN are bound too weakly by 0.4 eV for each Pr, 0.25 for Nd and 0.1 for Sm, and too strongly for Tb to Tm. The steps are smaller in alloys. The energy above the hull mostly cancels these steps. These calculations overstate the lanthanides' contraction. In our r²SCAN tests against measured cells, insulators' volumes were typically 2% too large with Pr or Nd and 1 to 2% too small with Dy to Tm, against 0.5% too large with Y, La or Lu.", "No moments survive from a start with parallel spins.", "The band gap is direct, at a point near k = (0.33, 0.33, 0). The valence bands are as high at a point near k = (0.34, 0.32, 0.42), to within 0.01 eV. Here k is in the reciprocal axes of the conventional cell."]}, "run_times": {"relaxation_and_ground_state": ["Our DFT code, r²SCAN single point, 2 runs (6 atoms): 4 s (500 k-points) and 6 s (108 k-points, spin-polarised) on 4 vCPUs.", "Our DFT code, r²SCAN relaxation (6 atoms, 108 k-points, 6 steps): 4 s on 4 vCPUs (AMD EPYC 9R45).", "Our DFT code, r²SCAN single point with band energies, 2 runs (6 atoms, 108 k-points): 4 s (bands at 100 k-points) and 4 s (bands at 10 k-points) on 4 vCPUs.", "Together these used 88 vCPU-seconds."]}}